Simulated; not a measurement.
{"formula": "Y2AlSn2", "space_group": "P4/mbm", "property": "orbital make-up of the electronic states", "method": {"name": "r²SCAN, with Löwdin's projections of the states", "program": "our DFT code", "known_error": "In our tests on 61 crystals, our DFT code and VASP agreed within 0.05 eV on a centre and 1 point on a share nine times in ten, but another choice of orbitals often changes a share by 10 to 60% of itself, and typically moves a centre by 0.1 eV, or by 0.3 for an early metal's d and 0.7 for a metal's p."}, "notes": ["Our DFT code projects the states on free atoms' orbitals, made orthogonal by Löwdin's method, and our own script averages over energy, so counts and shares are approximate.", "A shell's centre is the mean energy of the middle 80% of its filled states, over all its element's atoms, and its marks are the means around their 10% and 90% points. Its count includes its share of the bonds, so a formally empty shell has one too.", "Energies are from the Fermi level, and states are counted down to −17 eV. A shell may have gaps between its marks, so its centre is a mean and needn't be a level. Weight in a distant band can pull a mark far out, and the centre too.", "Densities of states are of both spins, and are converged to about 5%, except beside narrow peaks and in dips. Those at the Fermi level are averaged over about 0.1 eV, so beside a steep edge they take in its tail.", "The rest of the states lies in shells that aren't named, such as most elements' outer s, or in no orbital, as between the atoms. Most metals' empty p shells aren't projected on, so their neighbours' counts and shares take in part of that weight.", "The d shell of Y is wide enough to take in part of the neighbours' states, so its weight in the filled states and at the Fermi level can be too high.", "These states are calculated without spin–orbit coupling, which would split Sn 5p."], "caution": "The crystal's structure or ground state is in some doubt; see the notes after the results.", "values": {"filled_shells": {"Y 4d": {"electrons_per_atom": 2.2, "centre_eV": -2.3, "lower_mark_eV": -6.8, "upper_mark_eV": -0.4}, "Al 3p": {"electrons_per_atom": 2.2, "centre_eV": -3.4, "lower_mark_eV": -8.4, "upper_mark_eV": -1.2}, "Sn 5s": {"electrons_per_atom": 1.3, "centre_eV": -8.25, "lower_mark_eV": -10.0, "upper_mark_eV": -4.1}, "Sn 5p": {"electrons_per_atom": 2.9, "centre_eV": -3.2, "lower_mark_eV": -6.4, "upper_mark_eV": -1.3}}, "states_at_the_fermi_level_per_eV_per_atom": 0.52, "mean_states_per_eV_per_atom_in_ranges_from_the_fermi_level": {"−1.5 to 0 eV": 0.37, "−0.3 to 0 eV": 0.39, "0 to 0.3 eV": 0.45, "0 to 1.5 eV": 0.7}, "shares_at_the_fermi_level_percent": {"Y 4d": 47, "Sn 5p": 22, "Al 3p": 7, "Sn 5s": 6, "the rest": 18}, "states_at_the_fermi_level_per_eV_per_atom_of_its_element": {"Y 4d": 0.62, "Al 3p": 0.19, "Sn 5s": 0.076, "Sn 5p": 0.28}}, "structure": {"cell": {"a": 7.421, "c": 4.569}, "sites": [["Y", "4g", 0.1732, 0.6732, 0], ["Al", "2b", 0, 0, 0.5], ["Sn", "4h", 0.3636, 0.8636, 0.5]], "relaxed_in": "r²SCAN", "starting_structure": "a calculated one from the Alexandria database"}, "ground_state": {"method": "r²SCAN", "program": "our DFT code", "energy_above_hull_meV_per_atom": 104, "magnetic_order": "none"}, "notes_on_the_results": {"notes": ["Within 1.5 eV of the Fermi level the density of states, per eV and atom and averaged over about 0.1 eV, is highest (1.28) at +1.35 eV. Within 1.5 eV of the Fermi level it is lowest (0.26) at −0.55 eV.", "The remaining notes are on the crystal's structure and ground state.", "Another structure of this formula, one built by analogy with a form of Y₂AlSi₂, in space group Immm, lies 40 meV per atom below the crystal."]}, "run_times": {"this_property": ["Our DFT code, r²SCAN single point with density of states (10 atoms, 200 k-points, 1,215-point k-mesh for the density of states): 9 s on 16 vCPUs (AMD EPYC)."]}}